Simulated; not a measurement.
{"formula": "SrNb2S4", "space_group": "Pbcm", "property": "refractive index and optical absorption", "method": {"name": "r²SCAN by independent particles, moved to HSE06's gap, without excitons, local fields, phonons or spin–orbit coupling", "program": "dft", "known_error": "In our tests on 54 crystals with direct gaps over 1.2 eV, it missed the refractive index measured below the gap by 3% on average, while Abbe numbers were about a quarter too high, and absorption near the edge was often only half the measured."}, "notes": ["The onsets share the error of HSE06's gap. In our tests on 150 semiconductors to which it gave 1 to 4 eV, HSE06 missed the measured gap by 0.3 eV on average, and was up to about 1 eV too narrow in ionic ones."], "structure": {"cell": {"a": 5.887, "b": 14.852, "c": 6.786}, "sites": [["Sr", "4d", 0.1886, 0.0027, 0.25], ["Nb", "4c", 0.3355, 0.25, 0], ["Nb", "4d", 0.1684, 0.7504, 0.25], ["S", "4d", 0.4924, 0.6459, 0.25], ["S", "4d", 0.5051, 0.8548, 0.25], ["S", "8e", -0.0004, 0.1451, 0.5006]], "relaxed_in": "r²SCAN", "starting_structure": "a guess, made by putting other elements into another crystal's structure, and relaxing or resizing it with learned potentials"}, "values": {"refractive_index_at_long_wavelengths": 3.2, "electronic_permittivity": 10.3, "refractive_index_at_589_nm": 4.65, "refractive_index_at_589_nm_by_polarisation": {"along a": 5.33, "along b": 3.27, "along c": 5.09}, "birefringence_at_long_wavelengths": 0.698, "birefringence_at_589_nm": 2.058, "abbe_number": null, "onset_of_direct_absorption_at_1_per_μm_eV": 1.77, "onset_above_band_gap_eV": 0.63, "onset_of_direct_absorption_at_10_per_μm_eV": 1.97, "direct_absorption_at_589_nm_per_μm": 18, "efficiency_of_an_ideal_solar_cell_0.5_μm_thick_by_direct_absorption_percent": 16.6}, "ground_state": {"method": "r²SCAN", "program": "dft", "energy_above_hull_meV_per_atom": 0, "magnetic_order": "none"}, "notes_on_the_results": {"notes": ["Every transition is moved up by 0.37 eV, which makes the least direct gap 1.53 eV, as in HSE06. The band gap in HSE06 is 1.15 eV, and without phonons nothing is absorbed between the two.", "The transition across r²SCAN's least direct gap, at Γ, is forbidden or nearly so: its Kane energy 2|p|²/m is under 0.01 eV. The first transition at that point whose mean Kane energy is 1 eV or more lies 0.64 eV higher.", "Some polarisation reaches 1 per μm at 1.75 eV, and at 2.06 eV all of them do, a spread of 0.31 eV. By axis, it is first reached at 1.75 eV along a, 2.06 eV along b and 1.77 eV along c.", "Up to 9 eV, the mean ε₂, smoothed, has peaks of 12 at 2.8 eV and 11 at 6.4 eV.", "Light of 589 nm lies above the direct gap, so the index there is the real part of a complex one, which we haven't tested and which can change fast with the wavelength. The mean index doesn't rise from 656 nm to 486, where it is 4.25 and 3.67, so it has no Abbe number.", "Sunlight (AM1.5G) offers 42.5 mA/cm² above the band gap of 1.15 eV, of which a film 500 nm thick on a mirror, with no reflection at its front, absorbs 21.6 by direct transitions. With only the radiative loss of a perfect absorber with that gap, a film's efficiency would be 16.6%. With so indirect a gap a real film also absorbs with a phonon's help, as silicon does, and could be far more efficient.", "The remaining notes are on the crystal's structure and ground state.", "At its size, the gap in r²SCAN is typically 20 to 40% too narrow, by our tests, and can be under half the real one."]}, "run_times": {"this_property": ["HSE06 single point with band energies (28 atoms, 24 k-points, bands at 7 k-points): 68 s on 32 vCPUs (AMD EPYC).", "HSE06 single point (28 atoms, 24 k-points): 2.8 min on 32 vCPUs (AMD EPYC).", "r²SCAN single point with independent-particle optics, 2 runs (28 atoms, 60 k-points): 28 s (1 k-point for the optics, 100 empty bands) and 19 min (172 empty bands) on 16 vCPUs (AMD EPYC).", "Together these used 7.3 vCPU-hours."]}}